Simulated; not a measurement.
{"formula": "Ti2Al", "space_group": "P6_3/mmc", "property": "plasma frequency and Fermi velocity", "method": {"name": "r²SCAN", "program": "The DFT code and BoltzTraP2 26.3.1", "known_error": "In our tests on 28 metals, its plasma frequencies missed the measured ones by 13% in the median and were mostly too high, most of all in the magnets Fe and FeSn, at 1.7 and 2.6 times the measured."}, "notes": ["BoltzTraP2 interpolated the bands from 396 irreducible k-points. The sums over the Fermi surface are at 300 K, without spin–orbit coupling. The plasma frequency is Drude's, unscreened. All electrons are taken to have one mean free path λ, which isn't calculated. Correlations that make electrons heavier are left out."], "structure": {"cell": {"a": 4.543, "c": 5.524}, "sites": [["Ti", "2a", 0, 0, 0], ["Ti", "2c", "1/3", "2/3", 0.25], ["Al", "2d", "1/3", "2/3", 0.75]], "relaxed_in": "r²SCAN", "starting_structure": "a calculated one, made by putting other elements into a structure from the Materials Project or the Crystallography Open Database and relaxing it with the learned potential PET-OMat"}, "values": {"plasma_frequency_eV": 3.19, "rms_fermi_velocity_1e5_m_per_s": 2.57, "resistivity_times_mean_free_path_1e-16_ohm_m2": 13.1, "lowest_plasma_frequency_eV": 2.85, "highest_plasma_frequency_eV": 3.77, "resistivity_times_mean_free_path_along_best_axis_1e-16_ohm_m2": 10.0, "resistivity_times_mean_free_path_along_worst_axis_1e-16_ohm_m2": 15.5}, "ground_state": {"method": "r²SCAN", "program": "dft", "energy_above_hull_meV_per_atom": 5, "magnetic_order": "none"}, "notes_on_the_results": {"notes": ["The plasma frequency is 2.85 eV in the ab plane and 3.77 along c, with a root mean square of 3.19. On their own k-mesh, these sums have 0.97 states per eV and atom at the Fermi level.", "The resistivity times λ is 15.5 × 10⁻¹⁶ Ω m² in the ab plane and 10.0 along c, with a harmonic mean of 13.1."]}, "run_times": {"this_property": ["r²SCAN single point with band energies, 4 runs (6 atoms, 567 k-points): from 8 s (bands at 70 k-points) to 14 s (bands at 320 k-points) on 4 vCPUs (AMD EPYC), summing to 44 s.", "r²SCAN single point with band energies (6 atoms, 567 k-points, bands at 396 k-points): 6 s on 16 vCPUs (AMD EPYC).", "BoltzTraP2, band interpolation and Boltzmann transport, 3 runs (6 atoms, 5 bands): from 4 s (70 irreducible k-points) to 7 s (396 irreducible k-points) on 4 vCPUs (AMD EPYC), summing to 15 s.", "Together these used 5.5 vCPU-minutes."]}}